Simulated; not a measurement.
{"formula": "CaInBi", "space_group": "Pnma", "property": "relaxed structure and formation energy", "method": {"name": "r²SCAN+rVV10", "program": "our DFT code"}, "notes": ["A learned potential took the relaxation's first steps, and DFT finished it. No distortion of lower symmetry was looked for, except any that an order of spins or orbitals brings, so the crystal may be unstable against one.", "The values with spin–orbit coupling rest on a further run, with no atom moved. All the others leave it out. In our tests on six compounds, our DFT code and VASP differed by 0.01 eV per atom on average in the coupling's effect on the formation energy.", "The hull is built from a list of measured and predicted phases of these elements, in the same method. Most of those were relaxed by a learned potential and then loosely by DFT, which in a few left the potential's cell as it was.", "Without spin–orbit coupling, which lowers free atoms of Tl, Pb, Bi and Po, the cohesive energy is too high.", "The states at the Fermi level are averaged over about 0.1 eV.", "The formation energy is relative to fcc Ca, fcc In and rhombohedral Bi."], "structure": {"cell": {"a": 8.963, "b": 4.462, "c": 9.239}, "sites": [["Ca", "4c", 0.0803, 0.25, 0.1836], ["In", "4c", 0.1039, 0.25, 0.5373], ["Bi", "4c", 0.196, 0.25, 0.8449]], "relaxed_in": "r²SCAN+rVV10", "before_relaxation": {"source": "a calculated one from the Alexandria database", "space_group": "Pnma", "cell": {"a": 9.016, "b": 4.51, "c": 9.434}, "sites": [["Ca", "4c", 0.0787, 0.25, 0.1842], ["In", "4c", 0.1063, 0.25, 0.5402], ["Bi", "4c", 0.1991, 0.25, 0.8482]]}}, "values": {"formation_energy_eV_per_atom": -0.599, "energy_above_hull_meV_per_atom": 66, "cohesive_energy_eV_per_atom": 3.07, "band_gap_eV": 0.0, "states_at_fermi_level_per_eV_per_atom": 0.24, "unenhanced_sommerfeld_coefficient_mJ_per_K2_per_mol_of_atoms": 0.57, "density_g_per_cm3": 6.54, "volume_Å3_per_atom": 30.79, "magnetic_order": "none", "formation_energy_with_spin_orbit_eV_per_atom": -0.589, "band_gap_with_spin_orbit_eV": 0.0, "states_at_fermi_level_with_spin_orbit_per_eV_per_atom": 0.25, "dimensions_of_bonding": 3, "is_polar": false, "nearest_neighbours_Å": {"In–Bi": 2.96, "Ca–In": 3.27}, "neighbours": {"Ca": "5 In (1 at 3.27, 2 at 3.79 and 2 at 3.85 Å) and 5 Bi (1 at 3.30, 2 at 3.34 and 2 at 3.35 Å)", "In": "3 Bi (1 at 2.96 and 2 at 3.37 Å), 2 In at 2.99 Å and 5 Ca (1 at 3.27, 2 at 3.79 and 2 at 3.85 Å) [1 more Bi at 3.81 Å]", "Bi": "3 In (1 at 2.96 and 2 at 3.37 Å) and 5 Ca (1 at 3.30, 2 at 3.34 and 2 at 3.35 Å)"}, "lowest_mixture_of_other_formulas": [{"formula": "Ca5In2Bi6", "space_group": "Pbam", "share_of_atoms": 0.722, "formation_energy_eV_per_atom": -0.781, "structure_is_by_analogy": true}, {"formula": "CaIn2", "space_group": "P6_3/mmc", "share_of_atoms": 0.167, "formation_energy_eV_per_atom": -0.596, "structure_is_from": "the Materials Project"}, {"formula": "In", "share_of_atoms": 0.111}], "energy_above_that_mixture_meV_per_atom": 64}, "notes_on_the_results": {"notes": ["The crystal lies 66 meV per atom above another structure of this formula, one built by analogy with a form of CaInSb, in space group Cmcm. That structure has a formation energy of −0.665 eV per atom and 32.2 Å³ per atom, and is listed with 6 atoms in its primitive cell. On its own mesh of k-points, that structure's gap is zero in r²SCAN+rVV10.", "No moments survive from a start with parallel spins.", "Its electrons could fill whole bands, but these overlap the next by at least 0.84 eV."], "on_the_method": {"known_error": "On compounds with a large volume per atom in our tests, it missed measured formation enthalpies by 0.06 eV per atom and volumes by 1.7% on average. Its competing phases and elements may have used any of our builds. Put on one zero, their energies agreed within 0.13 meV per atom in nine of ten, but about one magnetic run in fifty ended in another state."}}, "run_times": {"relaxation_and_ground_state": ["The learned potential PET-MAD, first guess at the structure, which DFT may not use (12 atoms): 13 s on 4 vCPUs (Intel Xeon).", "Our DFT code, r²SCAN+rVV10 single point, 2 runs (12 atoms): 34 s (90 k-points, light settings) and 49 s (24 k-points, spin-polarised) on 4 vCPUs (Intel Xeon).", "Our DFT code, r²SCAN+rVV10 single point, 2 runs (12 atoms): 12 s (90 k-points, spin-polarised, light settings) and 17 s (270 k-points) on 16 vCPUs (Intel Xeon).", "Our DFT code, r²SCAN+rVV10 relaxation (12 atoms, 108 k-points, 8 steps): 13 s on 16 vCPUs (AMD EPYC).", "Our DFT code, r²SCAN+rVV10 single point with band energies (12 atoms, 126 k-points, bands at 138 k-points): 23 s on 16 vCPUs (Intel Xeon).", "Our DFT code, r²SCAN+rVV10 single point with density of states (12 atoms, 72 k-points, 576-point k-mesh for the density of states): 21 s on 16 vCPUs (Intel Xeon).", "Our DFT code, r²SCAN+rVV10+SOC single point with density of states (12 atoms, 72 k-points, 576-point k-mesh for the density of states): 2.2 min on 16 vCPUs (Intel Xeon).", "Together these used 64 vCPU-minutes."]}}